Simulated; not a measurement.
{"formula": "Ag2In2Te3S", "space_group": "C2", "property": "surface energy and band edges", "of": {"face": "(0 0 1)", "termination": "half a plane of Te, with Ag at 0.99 Å beneath it as cut"}, "method": {"name": "r²SCAN+rVV10 on a slab, with HSE06 for the band edges that are marked so", "program": "dft", "known_error": "In our tests on ten faces, ionisation energies were on average 0.4 eV off in HSE06 and 0.8 in r²SCAN, and up to 1.1 and 1.7 too low (MgO), and seven faces' affinities 0.3 and 0.4 eV off on average, and up to 0.9 and 1.2; the surface energy is untested."}, "notes": ["The band edges are the crystal's own, and leave out the face's states in the gap.", "The cut leaves half of one plane on each side, and a face that ends in a whole plane can have very different values.", "The cut breaks 6.9 Ag–Te (2.81 Å) and 2.3 In–Te (2.80 Å) bonds per nm², for the two new faces together.", "The slab is bare and stoichiometric. A learned potential (PET-OMat) chose its cut and starting positions, from which r²SCAN+rVV10 relaxed it, with its middle held. A reconstruction may have been missed.", "The remaining notes are on the crystal's structure and ground state.", "r²SCAN+rVV10 puts Cu's and Ag's filled d levels too high, so such a compound's gap is typically 0.6 to 1.1 eV too narrow, and can close.", "With spin–orbit coupling a gap in r²SCAN+rVV10 is usually too narrow, so it needn't be nearer the real one than the gap without."], "caution": "Some of these results are doubtful; see the notes after them.", "values": {"surface_energy_J_per_m2": 0.51, "ionisation_energy_eV": 5.5, "electron_affinity_eV": 4.89, "ionisation_energy_hse06_eV": 5.8, "electron_affinity_hse06_eV": 4.74, "gap_at_face_eV": 0.5, "filled_surface_states_above_valence_top_eV": 0.11, "tensile_surface_stress_averaged_over_directions_N_per_m": 0.1, "outer_atoms_move_out_from_slab_middle_A": {"Te": 0.19}}, "structure": {"cell": {"a": 13.753, "b": 6.366, "c": 6.272, "beta": 116.12}, "sites": [["Ag", "4c", 0.1113, 0, 0.8247], ["In", "4c", 0.1216, 0.4691, 0.3816], ["Te", "2a", 0, 0.735, 0], ["Te", "4c", 0.248, 0.2225, 0.2353], ["S", "2b", 0, 0.2532, 0.5]], "relaxed_in": "r²SCAN+rVV10", "starting_structure": "a calculated one, made by putting other elements into a structure from the Materials Project or the Crystallography Open Database and relaxing it with the learned potential PET-OMat", "slab": {"atoms": 64, "thickness_A": 22.5, "surface_cell": {"a": 6.37, "b": 13.75, "gamma": 90.0}}}, "ground_state": {"method": "r²SCAN+rVV10", "program": "dft", "energy_above_hull_meV_per_atom": 22, "magnetic_order": "none"}, "notes_on_the_results": {"notes": ["Relaxing moves Ag atoms by up to 1.1 Å, so the values are of a face that has rearranged, and may no longer end as it was cut.", "The values leave out spin–orbit coupling, which takes the crystal's gap from 0.60 to 0.49 eV, and can move both band edges.", "Another cut of this face gives 0.43 J/m², as the mean of its two sides."]}, "run_times": {"this_property": ["The learned potential PET-OMat, first guess at the structure, which DFT may not use (8 atoms): 19 s on 4 vCPUs (Intel Xeon).", "The learned potential PET-OMat, screening and relaxations of candidate slabs, 3 runs (at most 128 atoms): from 40 s (1 face) to 4.5 min (15 faces) on 16 vCPUs, summing to 6.9 min.", "r²SCAN+rVV10 single point, 20 runs: from 18 s (24 atoms, 9 k-points, cell with vacuum) to 1.9 min (64 atoms, 15 k-points, cell with vacuum) on 16 vCPUs (AMD EPYC), summing to 13 min.", "r²SCAN+rVV10 single point, 3 runs (8 atoms): from 30 s (140 k-points) to 39 s (120 k-points) on 4 vCPUs (AMD EPYC), summing to 1.8 min.", "r²SCAN+rVV10 relaxation in a fixed cell, 10 runs (cell with vacuum): from 45 s (24 atoms, 12 k-points, 6 steps) to 3.4 min (64 atoms, 8 k-points, 8 steps) on 16 vCPUs (AMD EPYC), summing to 14 min.", "r²SCAN+rVV10 single point with band energies, 5 runs (cell with vacuum): from 66 s (32 atoms, 20 k-points, bands at 20 k-points) to 3.1 min (64 atoms, 15 k-points, bands at 14 k-points) on 16 vCPUs (AMD EPYC), summing to 7.9 min.", "r²SCAN+rVV10 single point with band energies, 2 runs (8 atoms, bands at 1 k-point): 17 s (60 k-points) and 18 s (75 k-points) on 4 vCPUs (AMD EPYC).", "HSE06 single point with band energies (8 atoms, 60 k-points, bands at 1 k-point): 43 s on 16 vCPUs (AMD EPYC).", "HSE06 single point, 5 runs: from 1.9 min (8 atoms, 60 k-points) to 17 min (24 atoms, 9 k-points, cell with vacuum) on 16 vCPUs (AMD EPYC), summing to 57 min.", "HSE06 single point (48 atoms, 6 k-points, cell with vacuum): 3.3 h on 32 vCPUs (AMD EPYC).", "Together these used 132 vCPU-hours.", "These runs were for 5 cuts of its faces together."]}}